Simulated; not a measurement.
{"formula": "V1.75In0.25O3", "space_group": "C2/c", "property": "random alloy", "of": {"alloy": "(V1-xInx)2O3", "x": 0.125}, "method": {"name": "r²SCAN+U (U = 1 eV on V) on a special quasirandom cell of 60 atoms, at 0 K and without the entropy of mixing; the gap is HSE06's without spin–orbit coupling, from that cell's highest filled level to its lowest empty one", "program": "The DFT code, and icet 4.0 for the arrangement", "known_error": "In our tests on seven magnetic oxides of Ti or V, HSE06's gap was 0.9 to 2.2 eV wider than the measured one."}, "notes": ["The gap is that of one small arrangement, whose outermost levels may lie on a few atoms, so it can differ in a larger cell.", "r²SCAN+U can choose the wrong magnetic order for an end member, or give one to a crystal that really has none.", "The cell holds only 3 In atoms, so it is a rough stand-in for a random alloy.", "The distances are means over each shared site's 6 nearest atoms.", "The formation energy is relative to V's fitted energy, tetragonal In and O₂'s fitted energy.", "Our list of phases has no other structure of this formula, so none was compared."], "structure": {"cell": {"a": 8.772, "b": 5.14, "c": 5.539, "beta": 123.06}, "sites": [[{"V": 0.875, "In": 0.125}, "8f", 0.0994, 0.248, 0.0537], ["O", "4e", 0, 0.0625, 0.25], ["O", "8f", 0.1516, 0.3998, 0.7538]], "relaxed_in": "r²SCAN+U", "starting_structure": "one between the relaxed V2O3 and In2O3, both begun in the structure of V2O3, which is a measured one from the Crystallography Open Database"}, "values": {"band_gap_eV": 2.28, "mixing_energy_meV_per_atom": 23.8, "interaction_parameter_eV_per_shared_site": 0.544, "formation_energy_eV_per_atom": -2.418, "net_spin_moment_μB_per_atom": null, "mean_sizes_of_spin_moments_in_atomic_spheres_μB": {"V": 1.47}, "density_g_per_cm3": 5.26, "volume_Å3_per_atom": 10.46, "volume_above_vegards_law_percent": 0.1, "mean_nearest_neighbour_distances_Å": {"V–O": 2.03, "In–O": 2.16}}, "ground_state": {"method": "r²SCAN+U", "program": "dft", "energy_above_hull_meV_per_atom": 26}, "notes_on_the_results": {"notes": ["The cell's spins were started in the antiferromagnetic order that was found for V2O3, with its ions' orbitals filled as in the end members. No other start was tried, so a lower state may exist, and a real alloy's spins may be disordered. The mixing energy is taken from each end member's own lowest state, which for In2O3 has no moments.", "The cell's net moment of 0.03 μB per atom doesn't count as a value, since it depends on how this one arrangement shares the atoms between the two directions of spin.", "The structure is the supercell's average, in V2O3's symmetry, and the atoms lie up to 0.23 Å from its sites. A learned potential took the relaxation's first steps, and DFT finished it."]}, "run_times": {"this_property": ["r²SCAN+U single point, 13 runs: from 5 s (10 atoms, 320 k-points, light settings) to 16 s (10 atoms, 108 k-points, spin-polarised) on 4 vCPUs, summing to 2.4 min.", "r²SCAN+U single point, 13 runs (spin-polarised): from 6 s (20 atoms, 200 k-points, light settings) to 4.8 min (60 atoms, 60 k-points) on 16 vCPUs, summing to 7.2 min.", "r²SCAN+U search for the lowest filling of the orbitals, 3 runs (spin-polarised, light settings): from 11 s (20 atoms, 18 k-points) to 63 s (10 atoms, 3×3×3 k-mesh) on 4 vCPUs, summing to 97 s.", "r²SCAN+U relaxation (10 atoms, 432 k-points, spin-polarised, 5 steps): 16 s on 4 vCPUs (Intel Xeon 6975P-C).", "r²SCAN+U relaxation, 5 runs (spin-polarised): from 18 s (20 atoms, 90 k-points, 10 steps) to 6.0 min (60 atoms, 36 k-points, 6 steps) on 16 vCPUs (AMD EPYC), summing to 7.6 min.", "r²SCAN+U single point with band energies, 7 runs (spin-polarised): from 7 s (20 atoms, 200 k-points, bands at 8 k-points) to 10 min (60 atoms, 60 k-points, bands at 158 k-points) on 16 vCPUs (AMD EPYC), summing to 19 min.", "The learned potential PET-MAD, first guess at the structure, which DFT may not use (20 atoms): 13 s on 4 vCPUs (AMD EPYC).", "r²SCAN single point, 3 runs: from 12 s (10 atoms, 300 k-points) to 22 s (20 atoms, 60 k-points, spin-polarised) on 4 vCPUs (AMD EPYC), summing to 54 s.", "r²SCAN single point (20 atoms, 150 k-points): 9 s on 16 vCPUs (AMD EPYC).", "r²SCAN relaxation (20 atoms, 36 k-points, 4 steps): 8 s on 16 vCPUs (AMD EPYC).", "r²SCAN relaxation, 2 runs (20 atoms): 10 s (24 k-points, 2 steps) and 20 s (36 k-points, 7 steps) on 4 vCPUs (AMD EPYC).", "r²SCAN single point with band energies (10 atoms, 300 k-points, bands at 136 k-points): 9 s on 16 vCPUs (AMD EPYC).", "r²SCAN single point with band energies (10 atoms, 300 k-points, bands at 34 k-points): 15 s on 4 vCPUs (AMD EPYC).", "The learned potential PET-OMat, relaxations of the shaken end members, with the choice of their supercell (60 atoms): 27 s on 4 vCPUs (Intel Xeon).", "icet and the learned potential PET-OMat, search for a special quasirandom structure, and its relaxation to start DFT from (60 atoms): 40 s on 4 vCPUs (AMD EPYC).", "r²SCAN+U relaxation, unconverged (60 atoms, 36 k-points, spin-polarised, 6 steps): 12 min on 16 vCPUs (AMD EPYC).", "HSE06 single point with band energies (60 atoms, 12 k-points, bands at 4 k-points, spin-polarised): 5.2 min on 32 vCPUs (AMD EPYC).", "Together these used 15 vCPU-hours.", "Its runs, timed or not, include those on its pure end members."]}}